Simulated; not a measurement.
{"material": "amorphous B₅₇Ca₁₈Si₁₆Al₉ oxide", "family": "silicate glasses and oxynitrides", "design": {"base": "B", "second": "Al", "second_percent": 9, "third": "Si", "third_percent": 16, "fourth": "Ca", "fourth_percent": 18, "nitrogen": 0}, "nominal_atomic_percent": {"Al": 3.61, "B": 22.89, "Ca": 7.23, "O": 59.84, "Si": 6.43}, "method": "One cell of this glass, which learned potentials quenched from the melt and DFT then relaxed. One cell's values scatter about the glass's. Springs kept the hot anions from pairing. So fast a quench leaves more disorder than a real glass has, and the composition may really crystallise or unmix. VASP then calculated the cells in r²SCAN+rVV10 at one k-point, without spin. A cell counts as relaxed if no force is over 0.15 eV/Å. A learned potential proposes how the ions follow a strain or a field, and directions in which it slides are pinned. That can leave one cell's modulus a fifth too high. The moduli are Voigt's averages, an upper bound. Neighbours are counted within 1.32 times the cation's usual distance to its three nearest anions, and their means are over the cations. The mean bond length averages each kind of bond's median. The formation energy is from the elements' crystals and molecules, whose runs had their own cutoff and k-meshes, with no correction. The electrons' responses are plain r²SCAN's. The spectrum is of independent electrons on a finer mesh, with the empty bands raised by HSE06's shift. Tauc's line is fitted where α is 30,000 to 200,000 per cm, and no gap is given where it ends well below the cells' lowest transitions. The index is at 633 nm, from ε∞ in a finite field, with that spectrum's dispersion.", "check_against_measurements": {"summary": "Against measurements on dense films and bulk glasses of oxides and oxynitrides, this method's mean error, and its root-mean-square error in a change, were: density 1% low and 5% (45 cases); Young's modulus 18% low and 21% (29 cases); index 1% high and 3% (34 cases); dielectric constant κ 3% low and 37% (76 cases); Tauc gap 13% low and 23% (31 cases, and 1 with no value). Over amorphous materials of all sorts, they were 1% high and 2% for 50 bond lengths, and 1% high and 13% for 53 coordination numbers. No formation energy or thermal conductivity was compared.", "properties": {"density": {"bar": "met", "least_change_taken_as_resolved": "12%"}, "Young's modulus": {"bar": "missed, with an error in a change of 21% (23% among films), against a bar of 11% and 64% for predicting no change", "least_change_taken_as_resolved": "26%"}, "refractive index": {"bar": "missed, with an error in a change of 4.1% among films, against a bar of 3.5% and 19% for predicting no change", "least_change_taken_as_resolved": "7%"}, "dielectric constant κ": {"bar": "missed, with an error in a change of 37% (45% among films), against a bar of 15% and 90% for predicting no change", "least_change_taken_as_resolved": "57%"}, "Tauc gap": {"bar": "missed, with an error in a change of 23%, against a bar of 9% and 39% for predicting no change", "least_change_taken_as_resolved": "26%"}, "mean bond length": {"bar": "missed, with an error in a change of 2.7% among films, against a bar of 2% and 22% for predicting no change", "least_change_taken_as_resolved": "4%"}, "mean coordination number": {"bar": "missed, with an error in a change of 13% (15% among films), against a bar of 10% and 69% for predicting no change", "least_change_taken_as_resolved": "17%"}}}, "atoms_in_the_cell": {"Al": 4, "B": 22, "Ca": 7, "O": 58, "Si": 6}, "density_g_per_cm3": 2.423, "youngs_modulus_gpa": 52.892, "mean_coordination": 4.154, "mean_bond_length_angstrom": 1.793, "formation_energy_ev_per_atom": -2.813, "bulk_modulus_gpa": 40.823, "shear_modulus_gpa": 20.596, "failures": [], "structure_from_the_learned_potential": {"cubic_cell_side_angstrom": 10.551, "positions_angstrom": {"Al": [[10.32, 3.825, 6.377], [8.813, 5.992, 5.413], [0.284, 0.049, 2.723], [1.42, 6.16, 5.253]], "B": [[4.073, 0.891, 1.697], [8.298, 0.969, 1.067], [9.442, 1.734, 4.532], [8.584, 5.998, 7.966], [8.955, 3.045, 1.987], [3.258, 10.244, 6.567], [2.697, 3.854, 5.802], [6.48, 7.062, 6.965], [9.44, 4.317, 10.054], [7.671, 3.968, 3.885], [6.798, 9.969, 3.747], [0.729, 8.508, 4.017], [0.144, 1.549, 0.958], [7.062, 1.652, 3.671], [1.408, 8.536, 6.429], [8.782, 8.465, 3.587], [3.853, 7.625, 0.734], [3.857, 4.243, 8.6], [3.604, 2.228, 7.256], [7.483, 0.412, 9.31], [3.976, 3.331, 1.778], [3.035, 5.474, 1.773]], "Ca": [[1.359, 6.595, 9.513], [5.156, 5.57, 4.067], [0.974, 0.982, 6.233], [1.911, 3.367, 10.257], [5.635, 2.284, 10.006], [4.547, 9.571, 9.417], [10.527, 5.731, 2.349]], "O": [[1.556, 7.215, 6.692], [3.976, 8.443, 4.322], [2.875, 5.063, 8.816], [6.309, 0.336, 8.713], [8.29, 1.174, 4.051], [3.879, 10.332, 2.501], [3.349, 0.901, 7.359], [0.61, 8.986, 5.398], [7.589, 5.236, 8.615], [5.85, 7.058, 8.189], [6.37, 6.511, 2.576], [2.041, 9.557, 7.135], [3.045, 7.967, 10.292], [10.221, 2.882, 1.546], [5.165, 8.17, 0.744], [9.368, 2.779, 5.34], [1.647, 9.468, 3.298], [6.7, 2.969, 3.799], [3.603, 2.829, 8.494], [3.782, 3.022, 6.135], [8.721, 3.145, 9.712], [7.931, 2.202, 1.581], [8.699, 0.701, 8.709], [10.364, 2.444, 7.649], [3.633, 6.71, 1.767], [9.372, 5.219, 7.06], [10.046, 8.99, 3.271], [10.386, 7.289, 0.653], [7.704, 7.6, 0.43], [9.554, 0.5, 1.37], [1.159, 7.188, 3.849], [4.335, 0.731, 0.396], [5.223, 4.437, 8.504], [4.087, 3.497, 0.464], [10.479, 5.232, 5.009], [7.734, 9.233, 3.102], [1.239, 1.05, 1.623], [5.861, 5.809, 0.055], [8.69, 4.023, 2.924], [9.277, 6.896, 8.855], [8.828, 5.222, 0.387], [1.484, 3.339, 6.105], [7.509, 4.942, 4.787], [4.034, 2.111, 2.391], [3.032, 0.107, 5.165], [8.759, 7.322, 4.255], [5.68, 7.221, 5.845], [0.043, 1.08, 4.176], [7.443, 0.424, 0.179], [1.866, 5.188, 1.201], [0.114, 4.547, 9.592], [2.865, 5.103, 5.262], [0.276, 1.632, 10.078], [7.812, 6.854, 6.818], [4.401, 9.383, 6.777], [3.72, 4.487, 2.556], [6.275, 0.616, 3.25], [6.319, 9.58, 4.973]], "Si": [[3.167, 9.783, 3.793], [6.121, 5.674, 9.047], [9.648, 2.002, 8.996], [9.048, 6.831, 10.493], [6.32, 7.02, 1.1], [5.088, 8.699, 5.488]]}}, "structure_relaxed_by_dft": {"cubic_cell_side_angstrom": 10.569, "positions_angstrom": {"Al": [[10.336, 3.835, 6.386], [8.832, 6.011, 5.412], [0.298, 0.036, 2.698], [1.419, 6.164, 5.248]], "B": [[4.106, 0.895, 1.711], [8.302, 0.956, 1.078], [9.476, 1.734, 4.514], [8.609, 6.01, 7.973], [8.952, 3.058, 1.984], [3.258, 10.257, 6.579], [2.711, 3.876, 5.825], [6.502, 7.073, 6.972], [9.445, 4.313, 10.066], [7.678, 3.984, 3.893], [6.804, 9.973, 3.74], [0.736, 8.522, 4.004], [0.131, 1.557, 0.95], [7.074, 1.65, 3.686], [1.407, 8.554, 6.425], [8.8, 8.477, 3.573], [3.858, 7.648, 0.761], [3.858, 4.248, 8.641], [3.61, 2.234, 7.28], [7.473, 0.393, 9.337], [3.996, 3.337, 1.792], [3.042, 5.487, 1.789]], "Ca": [[1.372, 6.609, 9.576], [5.163, 5.602, 4.067], [0.978, 0.996, 6.212], [1.901, 3.369, 10.296], [5.655, 2.291, 10.029], [4.509, 9.606, 9.452], [10.537, 5.72, 2.375]], "O": [[1.546, 7.229, 6.676], [3.974, 8.45, 4.327], [2.872, 5.066, 8.864], [6.29, 0.334, 8.747], [8.308, 1.177, 4.06], [3.898, 10.354, 2.513], [3.35, 0.905, 7.362], [0.625, 9.021, 5.383], [7.6, 5.236, 8.601], [5.873, 7.065, 8.2], [6.404, 6.518, 2.58], [2.041, 9.571, 7.142], [3.039, 7.997, 10.346], [10.22, 2.894, 1.538], [5.179, 8.186, 0.757], [9.434, 2.796, 5.301], [1.661, 9.474, 3.269], [6.72, 2.971, 3.816], [3.608, 2.83, 8.524], [3.791, 3.043, 6.165], [8.719, 3.146, 9.712], [7.935, 2.201, 1.582], [8.689, 0.696, 8.739], [10.339, 2.434, 7.632], [3.646, 6.724, 1.793], [9.403, 5.233, 7.064], [10.068, 9.002, 3.26], [10.403, 7.272, 0.682], [7.725, 7.621, 0.437], [9.569, 0.5, 1.379], [1.164, 7.198, 3.847], [4.368, 0.738, 0.407], [5.222, 4.449, 8.538], [4.096, 3.5, 0.47], [10.494, 5.242, 4.998], [7.751, 9.251, 3.09], [1.241, 1.067, 1.607], [5.887, 5.831, 0.054], [8.687, 4.042, 2.916], [9.293, 6.898, 8.883], [8.824, 5.223, 0.373], [1.494, 3.371, 6.157], [7.518, 4.961, 4.796], [4.066, 2.118, 2.41], [3.027, 0.095, 5.166], [8.777, 7.338, 4.254], [5.686, 7.228, 5.857], [0.05, 1.061, 4.153], [7.448, 0.408, 0.193], [1.873, 5.193, 1.215], [0.11, 4.536, 9.62], [2.873, 5.117, 5.26], [0.254, 1.643, 10.083], [7.838, 6.875, 6.823], [4.406, 9.392, 6.785], [3.74, 4.498, 2.562], [6.291, 0.614, 3.261], [6.318, 9.573, 4.958]], "Si": [[3.172, 9.794, 3.788], [6.14, 5.678, 9.062], [9.644, 1.996, 8.992], [9.064, 6.839, 10.521], [6.34, 7.04, 1.104], [5.089, 8.704, 5.495]]}}, "run_times": ["melt and quench on the learned potential PET-MAD-S 1.6 (with VASP's single points, to correct its pressure), 6 runs (97 to 100 atoms): 7,394 to 7,625 s each on 4 vCPUs (AMD EPYC).", "r²SCAN+rVV10 relaxation in VASP, 6 runs (97 to 100 atoms): 274 to 1,014 s each on 16 vCPUs (AMD EPYC, Intel Xeon).", "r²SCAN response to a field in VASP, 4 runs (97 to 100 atoms): 822 to 1,621 s each on 16 vCPUs (AMD EPYC, Intel Xeon).", "r²SCAN+rVV10 force constants in VASP, 4 runs (97 to 100 atoms): 524 to 769 s each on 16 vCPUs (AMD EPYC).", "r²SCAN+rVV10 elastic constants in VASP, 6 runs (97 to 100 atoms): 642 to 1,297 s each on 16 vCPUs (AMD EPYC, Intel Xeon).", "HSE06 levels in VASP, 4 runs (97 to 100 atoms): 101 to 149 s each on 16 vCPUs (AMD EPYC, Intel Xeon).", "r²SCAN optical spectrum in VASP, 4 runs (97 to 100 atoms): 420 to 781 s each on 16 vCPUs (AMD EPYC, Intel Xeon).", "r²SCAN response to a field in VASP (again, by damped steps, as the Born charges had missed their sum rule) (100 atoms): 2,201 s on 16 vCPUs (AMD EPYC)."]}